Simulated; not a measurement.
{"formula": "Cu4CdZnSn2S8", "space_group": "P-42m", "property": "point defect", "of": {"defect": "Li on Zn's site"}, "method": {"name": "HSE06 supercell at one k-point, with the atoms held where r²SCAN left them after a search in PBEsol, and corrected for its size", "program": "VASP 6.6.1, with our DFT code for the band gap and the permittivities, and pydefect 0.10.1 for the correction"}, "notes": ["Charges from +1 to −1 were calculated, in a supercell of 64 atoms whose images lie 11.0 Å apart. There, at one mean-value k-point, away from Γ, VASP relaxed eight defect structures with PBEsol, and then, with r²SCAN, the best at each charge that the defect held. A relaxation stops, often at its first step in the second functional, once it is predicted to gain under 4 meV more in the first or 8 meV in the second, and that gain is counted. One that runs out of steps may have up to 50 meV left. The size correction (after Kumagai and Oba) uses a static permittivity of 11.0 to 11.5 by axis, from our DFT code's perturbation theory with r²SCAN. That functional gives this crystal a direct gap of only 0.31 eV, so the permittivity is a rough one, from a coarse k-mesh that avoids the points of high symmetry.", "Only the nearest neighbours are listed, so longer bonds may be left out.", "A shallow level's depth isn't the hybrid's own, since the model takes its mass and permittivity from the study in r²SCAN.", "The remaining notes are on the crystal's structure and ground state.", "r²SCAN puts Cu's and Ag's filled d levels too high, so such a compound's gap is typically 0.6 to 1.1 eV too narrow, and can close."], "caution": "Some of these results are doubtful; see the notes after them.", "structure": {"cell": {"a": 5.488, "c": 10.894}, "sites": [["Cu", "4m", 0, 0.5, 0.256], ["Cd", "1a", 0, 0, 0], ["Zn", "1b", 0.5, 0.5, 0.5], ["Sn", "1c", 0, 0, 0.5], ["Sn", "1d", 0.5, 0.5, 0], ["S", "4n", 0.2569, 0.2569, 0.142], ["S", "4n", 0.2558, 0.2558, 0.6303]], "relaxed_in": "r²SCAN", "starting_structure": "a calculated one from the Materials Project"}, "values": {"host_band_gap_eV": 1.14, "stable_charges": [0, -1], "transition_levels": [{"charges": "0/-1", "above_valence_band_eV": 0.06, "below_conduction_band_eV": 1.07, "kind": "shallow acceptor"}]}, "ground_state": {"method": "r²SCAN", "program": "our DFT code", "energy_above_hull_meV_per_atom": 10, "magnetic_order": "none"}, "notes_on_the_results": {"notes": ["VASP then ran HSE06 on two of the defect's structures and on the perfect cell, with the atoms held. Those are the states that were stable in r²SCAN or might become so, and the hybrid hasn't tested any other charge. The valence-band top is the perfect cell's highest level, moved by r²SCAN's step from its k-point to the true top, and the gap of 1.1 eV is HSE06's by our DFT code. These values leave out spin–orbit coupling, which narrows the ground state's gap by 0.02 eV.", "As the Fermi level rises through the gap, the defect's charge goes from 0 to −1. (0/−1) is shallow: no deeper state of its hole was found, and a hydrogen-like model with a calculated band mass of 0.61 free-electron masses binds it by roughly 0.064 eV. No positive state was found to be stable in the gap.", "Counting from the valence-band top, the study from r²SCAN's energies, in the same gap, has (0/−1) shallow, about 0.064 eV from the valence-band top by a hydrogen-like model.", "At a charge of −1, it has 4 S at 2.44 Å, where Zn had 4 S at 2.37 Å.", "In HSE06 some of the charge is in a band at a charge of 0, so that state is left out.", "These further numbers aren't settled. A state at a charge of 0 isn't counted, since some of the charge is in a band. If it is counted, then by HSE06's own states, at 0 and −1, (0/−1) lies 0.18 eV above the valence-band top. The energy of so spread a hole depends on the cell. At its one k-point, the perfect crystal's highest filled level lies 0.11 eV below the valence-band top, and the hole gains up to 0.10 eV by exchange with itself."], "on_the_method": {"known_error": "Only two deep acceptors' levels were checked, which were 0.06 and 0.13 eV deeper than measured."}}, "run_times": {"this_property": ["Our DFT code, r²SCAN single point (16 atoms, 36 k-points): 11 s on 4 vCPUs (Intel Xeon).", "Our DFT code, HSE06 single point with band energies (16 atoms, 75 k-points, bands at 4 k-points): 4.2 min on 16 vCPUs (Intel Xeon).", "Our DFT code, r²SCAN single point with band energies (16 atoms, 64 k-points, bands at 4 k-points): 12 s on 4 vCPUs (Intel Xeon).", "Our DFT code, r²SCAN DFPT permittivity and Born charges with their ground state (16 atoms, 32 k-points): 3.0 min on 16 vCPUs (Intel Xeon).", "Our DFT code, r²SCAN DFPT Γ-point phonons with their ground state (16 atoms, 32 k-points): 17 min on 16 vCPUs (Intel Xeon).", "pydefect, finite-size charge corrections, 8 runs: 2 to 3 s each on 4 vCPUs (AMD EPYC), summing to 23 s.", "Its runs, timed or not, include those on the perfect crystal, and the semilocal search for the defect's structures."]}}